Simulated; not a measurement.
{"formula": "TlMoF6", "space_group": "C2/m", "property": "a calculation that gave no result", "of": {"calculation": "magnetocrystalline anisotropy", "settings": {"functional": "r2SCAN", "self-consistent": false}}, "method": {"name": "magnetocrystalline anisotropy, for the crystal as relaxed in r²SCAN+U (U = 2.7 eV on Mo)", "program": "dft"}, "notes": ["The remaining notes are on the crystal's structure and ground state.", "The gap in r²SCAN+U may be too narrow, but a U on Mo or W can also open a gap in a crystal that is really a metal.", "r²SCAN+U can choose the wrong magnetic order, or give one to a crystal that really has none.", "A U can give moments to a compound with one d electron that really has none, as it does the metal SrVO₃, and VO₂, whose ions really pair.", "With a U, an order of the d orbitals can distort a crystal far more than it really does."], "caution": "The crystal's structure or ground state is in some doubt; see the notes after the results.", "structure": {"cell": {"a": 6.875, "b": 7.851, "c": 5.019, "beta": 101.13}, "sites": [["Tl", "2a", 0, 0, 0], ["Mo", "2d", 0, 0.5, 0.5], ["F", "4i", 0.2396, 0, 0.5816], ["F", "8j", 0.0847, 0.3279, 0.7568]], "relaxed_in": "r²SCAN+U (U = 2.7 eV on Mo)", "starting_structure": "a calculated one, made by putting other elements into a structure from the Materials Project or the Crystallography Open Database and relaxing it with the learned potential PET-OMat"}, "ground_state": {"method": "r²SCAN+U", "program": "dft", "energy_above_hull_meV_per_atom": 6, "magnetic_order": "ferromagnetic", "kind_of_order_is_decided_in_this_method": false}, "notes_on_the_results": {"notes": ["The anisotropy is not settled, since second variation couldn't be solved, and self-consistent runs alone aren't made for an order of so low a symmetry. The finest k-mesh has 128 points, with a smearing of 0.05 eV.", "The remaining notes are on the crystal's structure and ground state.", "The crystal's relaxation began in space group R-3m with 8 atoms in the primitive cell, and didn't keep that symmetry.", "The crystal lies 6 meV per atom above another structure of this formula, one built by analogy with a form of KCrF₆, in space group P-1.", "The magnetic order is undecided, since the lowest states are too close to rank with confidence.", "The gap depends on the order: in r²SCAN+U and on the same k-points, another state, with opposed spins and no net moment, has a gap that is 0.14 eV wider."]}, "run_times": {"this_calculation": ["r²SCAN single point with force-theorem magnetic anisotropy, stopped by an error (8 atoms, 75 k-points, spin-polarised): 16 s on 16 vCPUs (Intel Xeon).", "r²SCAN single point, 2 runs (8 atoms, spin-polarised): 28 s (75 k-points) and 56 s (128 k-points) on 4 vCPUs (Intel Xeon).", "pymatgen, Ewald sums of magnetic dipoles: 1 s on 4 vCPUs (AMD EPYC).", "Together these used 9.9 vCPU-minutes."]}}